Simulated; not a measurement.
{"film": "amorphous Ga–Zn oxide (Ga:Zn = 1:1)", "defect": "one added H", "method": "Plane-wave PAW DFT in VASP 6.6.1, with the potentials In_d, Ga_d_GW, Zn, O and H, at 450 eV, in a periodic amorphous cell of about 72 metal atoms, made self-consistent at the one k-point (¼, ¼, ¼). Each run begins with a rough one in PBEsol, which in a charged cell gives a BRMIX warning, as it starts from neutral atoms. Every run is a single point at a structure that r²SCAN relaxed in our DFT code, in a cell that a learned potential had quenched. A defect's structure is a minimum from a search about one site. It needn't be the lowest there, nor its charge the stable one. The cell has one defect for about 100 O, and a uniform background cancels any charge. Its O are matched to the perfect film's by the least movement, which also names any vacant site, and a distance from the defect is from the nearest of that site and its H. r²SCAN and LAK are meta-GGAs, and HSE06 is a screened hybrid. A quadrupole coupling, as NMR sees it, is C_Q = eQV_zz/h, where V_zz is the largest principal value in size of the electric field gradient at the nucleus, with the atoms at rest and no spin. η is that tensor's asymmetry, from 0 to 1, and near 1 the sign of C_Q means little. Q is 2.85783 for ²H, −25.58 for ¹⁷O, 772 for ¹¹⁵In, 107 for ⁷¹Ga and 122 for ⁶⁷Zn, in mb (Pyykkö, Mol. Phys. 116, 1328, 2018), the last good to 8%. The cores are frozen, so their polarisation is left out. The atoms described are any H, any hydroxyl's O, the nearest metal to any H on metal and, where electrons are trapped, the nearby metal or pair of metals whose spheres gain most s electrons in r²SCAN. Beside an H, those must also match the metals that hold the electrons in our DFT code. If that leaves no O or no metal, the most changed one is added, which is that within 4 Å whose 1s level the defect moves most, up or down. In, Ga and Zn count as bonded to O within 2.65, 2.35 and 2.5 Å, and to H within 2.45, 2.2 and 2.25, and H to O within 1.3.", "film's_making": "The film is modelled by 8 cubic, periodic and stoichiometric cells of 162 atoms, with no surface and no hydrogen of their own. A learned potential cooled each from a melt, at 10 K/ps from 1,900 to 700 K, at no pressure. r²SCAN relaxed the cells to zero pressure, though a cube keeps a shear stress of about 1 GPa, and aged them: it put a vacancy (neutral, and +2) or a proton at each O, or a hydride beside each metal atom, relaxed, undid that and relaxed again, and kept any form that was over 0.04 eV lower with no O–O or metal–metal bond. A wider search can still find lower ones. A sputtered or ALD film isn't made so, and its structure may differ.", "known_errors": "Against PySCF's r²SCAN with all electrons in 11 small molecules, the gradients at In, Ga and Zn were on average 10 to 12% too small with the usual potentials, and 2 to 4% with semicore ones, which free the next s and p shells. With either they were about 4% too small at O, and 3% too large at H. In four cells of amorphous InGaZnO₄, semicore potentials raised In's by 10%, Ga's by 9% and Zn's by 4%. No value here is corrected for that. In five defects' cells with the usual potentials, a cutoff of 600 eV or four k-points moved an element's in r²SCAN by under 1% on average. No larger cell was tried, and no second code has repeated a film.", "lab_check": "Against seven measured couplings of Zn, Ga and O in crystalline oxides and hydroxides, r²SCAN's median miss was 20%, which misses our bar of 15%, LAK's 20% and HSE06's 18%. r²SCAN's were 20 to 26% too small at three Ga, 43% at the one Zn, and up to 17% too large at three O. With semicore potentials, which we tried afterwards, its median miss was 18%. We found none at In or H, or in a film.", "series": "Quadrupole couplings: added H atoms in amorphous Ga–Zn oxide (Ga:Zn = 1:1)", "cell": {"name": "cell 6, site 89", "atoms_with_no_defect": "Ga36 Zn36 O90", "side_Å": 12.66, "film's_density_g/cm³": 5.17}, "charge": "−1", "hydrogen_is": "H on metal", "atoms_within_4_Å_of_the_defect_or_described_below,_by_their_numbers_in_this_cell,_xyz_in_Å": "H 162: 0.00 0.00 0.00; Zn 45: -0.66 -1.37 -0.65; Zn 70: 1.14 1.40 -0.23; O 121: -0.04 2.59 0.68; O 93: -2.48 -0.44 -1.02; O 83: 2.72 0.03 0.22; O 104: 1.32 -1.93 -1.50; O 102: 1.59 0.91 -2.18; O 89: -0.72 -2.56 1.05; O 148: 1.09 -0.73 2.73; Ga 29: 2.54 -0.58 -1.58; Ga 13: -0.60 -1.56 2.57; Ga 22: 2.46 -1.20 1.54; O 106: -1.14 2.10 -2.06; Ga 7: -2.59 1.39 -1.16; O 117: -1.86 -0.30 2.87; Ga 8: 0.15 1.38 -3.20; O 144: -2.89 1.87 0.60; O 79: -1.09 -2.61 -2.12; Zn 65: 0.23 2.78 2.55; O 129: 2.21 -2.97 1.04; Zn 69: -3.44 0.40 1.79; O 127: 2.62 2.96 -0.35; Zn 41: -0.11 -1.84 -3.53", "about_this_form": ["This form came from a search for H on metal, which usually isn't the lowest at this charge: in r²SCAN a hydroxyl beside a metal–metal bond is often lower."], "nuclei": [{"nucleus": "²H of atom 162", "is": "an H on metal", "neighbours_(and_how_many_O_each_metal_has)": "Zn at 1.65 Å (4 O), Zn at 1.82 Å (4 O); nearest O at 2.68 and 2.72 Å", "C_Q_MHz": {"r²SCAN": 0.066, "LAK": 0.068, "HSE06": 0.069}, "η": {"r²SCAN": 0.1, "LAK": 0.1, "HSE06": 0.11}}, {"nucleus": "¹⁷O of atom 93", "is": "the most changed O within 4 Å", "neighbours_(and_how_many_O_each_metal_has)": "Ga at 1.83 Å (4 O), Ga at 1.84 Å (4 O), Zn at 2.08 Å (4 O)", "from_the_defect_Å": 2.72, "in_the_perfect_film": "Ga at 1.87 Å (4 O), Ga at 1.88 Å (4 O), Zn at 1.99 Å (4 O)", "moved_from_there_Å": 0.19, "in_the_perfect_film_in_r²SCAN": {"C_Q_MHz": 5.93, "η": 0.07}, "C_Q_MHz": {"r²SCAN": 4.99, "LAK": 4.6, "HSE06": 5.18}, "η": {"r²SCAN": 0.58, "LAK": 0.62, "HSE06": 0.61}}, {"nucleus": "⁶⁷Zn of atom 45", "is": "the nearest metal to an H on metal", "neighbours": "O at 1.97, 2.07, 2.08 and 2.22 Å; H at 1.65 Å; nearest metal Zn at 2.97 Å", "from_the_defect_Å": 1.65, "in_the_perfect_film": "O at 1.92, 1.99, 1.99 and 2.03 Å; nearest metal Zn at 2.98 Å", "moved_from_there_Å": 0.33, "in_the_perfect_film_in_r²SCAN": {"C_Q_MHz": 24.6, "η": 0.19}, "C_Q_MHz": {"r²SCAN": -24.1, "LAK": -24.8, "HSE06": -25.3}, "η": {"r²SCAN": 0.69, "LAK": 0.68, "HSE06": 0.65}}], "other_atoms_within_4_Å": {"columns": "the atom (and its neighbours), its distance from the defect in Å, C_Q in MHz in the perfect film in r²SCAN, the same here in r²SCAN, LAK and HSE06, and η here in r²SCAN", "rows": ["Zn 70 (4 O and 1 H, was 4 O) 1.82 -22.8 23.1 23.9 23.9 0.93", "O 121 (GaZn2) 2.68 5.03 5.40 5.15 5.53 0.47", "O 83 (Ga2Zn) 2.73 4.58 -4.68 -4.46 -4.86 0.82", "O 104 (Ga2Zn2, was Ga2Zn) 2.78 5.18 4.27 4.07 4.40 0.50", "O 102 (Ga2Zn) 2.84 4.73 -5.15 -4.86 -5.37 0.79", "O 89 (Ga2Zn) 2.86 5.91 5.46 5.19 5.62 0.51", "O 148 (Ga3) 3.03 5.98 6.13 5.74 6.33 0.06", "Ga 29 (4 O) 3.05 -18.1 14.5 14.6 15.1 0.83", "Ga 13 (4 O) 3.06 -14.8 -17.1 -17.2 -17.9 0.71", "Ga 22 (4 O) 3.14 -17.3 -18.8 -18.8 -19.7 0.91", "O 106 (Ga2Zn) 3.15 4.83 4.83 4.56 5.01 0.77", "Ga 7 (4 O) 3.16 -11.1 -6.9 -6.9 -7.1 0.76", "O 117 (GaZn3) 3.43 -4.25 4.10 3.92 -4.21 0.98", "Ga 8 (4 O) 3.49 10.8 13.1 13.2 13.7 0.53", "O 144 (Ga2Zn) 3.49 5.16 5.30 4.98 5.50 0.40", "O 79 (GaZn2) 3.54 5.24 5.60 5.27 5.74 0.74", "Zn 65 (4 O) 3.78 30.2 33.9 34.2 34.6 0.70", "O 129 (Ga2Zn) 3.84 5.03 4.84 4.61 4.94 0.53", "Zn 69 (5 O) 3.90 -19.8 19.4 19.9 -19.8 1.00", "O 127 (Zn4) 3.97 -2.33 -2.37 -2.36 -2.39 0.70", "Zn 41 (5 O, was 4 O) 3.98 26.2 -30.0 -30.4 -31.1 0.85"]}, "run_times": ["r²SCAN ground state, with core levels and field gradients, in VASP, 2 runs (162 to 163 atoms): 400 to 529 s each on 16 vCPUs (AMD EPYC, Intel Xeon).", "LAK ground state, with core levels and field gradients, in VASP (163 atoms): 696 s on 16 vCPUs (Intel Xeon).", "HSE06 ground state, with core levels and field gradients, in VASP (163 atoms): 2,854 s on 16 vCPUs (Intel Xeon)."]}